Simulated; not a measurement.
{"material": "amorphous In₂₈Zn₂₈Ga₂₆Al₁₈ oxide", "nominal_atomic_percent": {"Al": 7.63, "Ga": 11.02, "In": 11.86, "O": 57.63, "Zn": 11.86}, "how_its_cells_were_made": "The learned potential PET-MAD-S 1.6 cooled 6 melts of about 100 atoms (starting temperature 3200 to 3500 K) at 71 to 78 K/ps, with its pressure corrected to DFT's, to 45% of their starting temperature, and then to 300 K in a few ps. VASP, in r²SCAN+rVV10 without spin, then relaxed each glass's atoms and volume at 0 K. Springs kept the hot anions from pairing. So fast a quench leaves more disorder than a real glass has, and the composition may really crystallise or unmix.", "cell": "Number 1 of 6. One cell's values scatter about the glass's.", "atoms_in_the_cell": {"Al": 7, "Ga": 11, "In": 12, "O": 57, "Zn": 12}, "structure": {"method": "A learned potential's quench, last relaxed in r²SCAN+rVV10 by our DFT code.", "cubic_cell_side_angstrom": 10.595, "positions_angstrom": {"Al": [[6.81, 10.07, 7.77], [8.13, 7.1, 7.15], [8.09, 7.86, 2.76], [8.47, 2.22, 4.38], [8.85, 1.98, 7.01], [5.28, 3.53, 0.88], [4.73, 3.63, 3.57]], "Ga": [[6.41, 0.76, 0.07], [6.48, 8.66, 0.29], [0.37, 6.72, 2.67], [5.87, 1.64, 5.79], [0.76, 0.39, 5.88], [10.36, 0.03, 2.97], [1.23, 2.3, 8.49], [9.03, 5.35, 4.87], [3.19, 3.09, 6.07], [0.57, 9.41, 0.33], [2.54, 10.18, 8.35]], "In": [[8.54, 3.62, 9.56], [0.43, 5.12, 7.33], [1.07, 3.35, 3.76], [9.3, 7.07, 10.06], [0.81, 4.74, 0.41], [0.76, 7.98, 5.91], [8.2, 4.8, 1.94], [8.11, 9.73, 5.07], [3.21, 7.84, 0.09], [2.65, 1.41, 0.53], [6.03, 5.62, 9.33], [3.82, 7.69, 6.97]], "O": [[6.84, 8.4, 4.0], [2.05, 6.46, 6.67], [1.12, 5.0, 2.49], [8.1, 8.16, 0.95], [2.99, 1.34, 8.74], [5.35, 7.22, 0.03], [1.38, 2.83, 10.25], [7.65, 6.92, 8.83], [7.92, 1.69, 10.42], [4.8, 2.88, 6.96], [2.12, 3.76, 7.59], [4.47, 4.18, 9.91], [10.32, 8.77, 9.45], [7.17, 0.88, 4.31], [2.22, 9.49, 6.58], [9.55, 3.61, 0.81], [0.01, 4.51, 5.34], [7.52, 2.66, 6.02], [1.86, 1.9, 5.45], [8.43, 3.93, 3.81], [10.14, 5.26, 9.25], [4.72, 5.94, 7.71], [9.81, 6.17, 1.22], [9.7, 1.78, 3.09], [4.39, 7.36, 5.0], [3.98, 10.22, 3.22], [3.83, 7.76, 2.13], [7.6, 5.95, 5.92], [0.03, 0.31, 1.15], [3.63, 8.7, 8.74], [4.36, 4.56, 2.06], [2.29, 2.09, 2.46], [1.52, 7.34, 4.07], [8.24, 0.53, 7.78], [1.19, 10.29, 4.06], [2.18, 6.13, 10.07], [5.83, 2.64, 2.39], [6.94, 6.36, 2.6], [0.75, 0.57, 7.89], [4.53, 2.07, 4.57], [9.85, 6.86, 6.88], [9.95, 2.91, 8.03], [10.03, 9.56, 6.12], [7.48, 8.71, 6.85], [2.99, 4.16, 4.55], [2.28, 9.98, 10.44], [6.83, 4.43, 0.41], [9.1, 9.35, 3.24], [6.42, 9.87, 9.46], [6.17, 10.14, 1.42], [5.6, 4.62, 4.72], [9.34, 6.78, 3.71], [5.61, 0.13, 6.75], [1.09, 8.18, 1.59], [7.06, 4.11, 8.27], [9.71, 1.48, 5.57], [4.87, 1.82, 0.09]], "Zn": [[2.9, 0.97, 3.96], [4.98, 8.68, 3.6], [5.66, 0.77, 2.9], [6.27, 4.36, 6.51], [2.4, 8.85, 3.05], [9.32, 1.74, 1.13], [6.17, 6.44, 4.55], [2.88, 6.05, 4.71], [5.11, 6.29, 1.86], [4.55, 2.55, 8.81], [9.76, 9.97, 8.09], [3.18, 5.15, 8.73]]}}, "density": {"method": "The volume that VASP's r²SCAN+rVV10 gave after the learned potential's quench.", "known_error": "It was 4% from the measured density (root mean square) in 45 oxide glasses and dense films.", "g_per_cm3": 5.63}, "thermal_conductivity": {"method": "Calculated by the harmonic theory of Allen and Feldman, in r²SCAN+rVV10 without spin, by our plane-wave PAW DFT code. That relaxed the cell's atoms again at its volume, to 0.003 eV/Å, and found its force constants by perturbation theory, at 500 eV and Γ. They were interpolated to 4×4×4 wavevectors, with the long-ranged forces of the Born charges. A mode's diffusivity sums its couplings to the others by the heat flux, and we gave that sum's delta function a Gaussian's standard deviation of 1.1 meV, which is four spacings of the lower half of the modes. The modes have Bose–Einstein statistics, and the structure is frozen at every temperature. Anharmonicity, the long free paths of sound waves, any electrons' heat and a film's interfaces are left out.", "known_error": "It usually reads low, and it failed its check on films. For about 55 bulk oxide glasses at room temperature, it gave a median 0.8 of the measured value, and 0.65 to 1.1 for eight in ten. About a quarter of those were measured as diffusivities, which we multiplied by our own heat capacities. For 19 oxide and nitride films the median was 0.8 too, but that range was 0.5 to 1.6, and it predicted the changes between one laboratory's films no better than assuming none. In–Zn and In–Ga–Zn oxides read 0.45 to 0.75, and no oxide of Hf or Zr could be checked. Other temperatures are nearly unchecked, and the cold values can be much lower still, as Si₃N₄'s was at 100 K.", "at_300_k_w_per_m_k": 0.849, "along_x_y_and_z_at_300_k_w_per_m_k": [0.744, 0.848, 0.954], "by_temperature_w_per_m_k": {"100 K": 0.465, "150 K": 0.617, "200 K": 0.723, "250 K": 0.797, "300 K": 0.849, "400 K": 0.912, "500 K": 0.947, "600 K": 0.968}}, "dielectric_response": {"method": "Perturbation theory in r²SCAN+rVV10 by our DFT code, on a shifted 2×2×2 mesh, with the ions' part from the harmonic modes at Γ. One soft mode can dominate that part in a cell.", "known_error": "These weren't themselves checked against measurements. In 356 oxide cells both constants were a median 2% above those of a method in VASP, whose static constant erred by about 25% against measured oxides. That one was 1.6 to 1.8 times too high for five of nine films with much La or Zr, and only 0.4 to 0.6 of the four highest measured constants, those of Nb₂O₅, SrTa₂O₆, LaLuO₃ and a bismuth borate.", "electronic_dielectric_constant": 3.93, "static_dielectric_constant": 13.6, "mean_born_charges_e": {"Al": 2.8, "Ga": 2.92, "In": 3.24, "O": -2.04, "Zn": 2.13}}, "run_times": ["r²SCAN+rVV10 relaxation, perturbation theory with a field and Allen–Feldman sums in our DFT code (99 atoms): 614 s on 16 vCPUs (AMD EPYC)."]}